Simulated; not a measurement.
{"formula": "La5Au2C2", "space_group": "Pbam", "property": "Mössbauer parameters", "of": {"nucleus": "197Au"}, "method": {"name": "r²SCAN", "program": "dft", "known_error": "Those of linear gold(I) were 11 to 38% too small, and those of square-planar gold(III) up to 1.9 mm/s off, most of all where the measured one is near zero. These runs use the DFT code's usual PAW data, as the ground state did."}, "notes": ["The hyperfine field rests on the calculated magnetic order, leaves out its orbital and dipolar parts, which can be as large, and isn't given as a value. It has hardly been tested at this nucleus, and may be several times off.", "Spin–orbit coupling is left out, which can move the gradients at and beside Au. In our tests it moved some heavy elements' by next to nothing, and Bi's in Bi₂Se₃ by over half.", "The gradients are those of the magnetic state, whose order, uneven filling of the orbitals or slight distortion can give a site a gradient or an asymmetry that the structure's symmetry forbids.", "The line was fitted to shifts from −1.47 to +2.45 mm/s, so one outside that range may be further off.", "The remaining notes are on the crystal's structure and ground state.", "r²SCAN can give a metal moments that are too large, or that the real one lacks, and can choose the wrong order."], "caution": "The crystal's structure or ground state is in some doubt; see the notes after the results.", "values": {"sites": {"Au": {"isomer_shift_mm_per_s": null, "quadrupole_splitting_mm_per_s": 3.25, "Vzz_1e21_V_per_m2": 28.6, "asymmetry": 0.67, "Vzz_axis": "along c", "contact_hyperfine_field_T": null}}}, "structure": {"cell": {"a": 8.831, "b": 13.303, "c": 4.035}, "sites": [["La", "2a", 0, 0, 0], ["La", "4g", 0.168, 0.2957, 0], ["La", "4h", 0.1561, 0.5634, 0.5], ["Au", "4h", 0.0444, 0.8266, 0.5], ["C", "4g", 0.0397, 0.4548, 0]], "relaxed_in": "r²SCAN", "starting_structure": "a guess, made by putting other elements into another crystal's structure, and relaxing or resizing it with learned potentials"}, "ground_state": {"method": "r²SCAN", "program": "dft", "energy_above_hull_meV_per_atom": 0, "magnetic_order": "ferromagnetic", "kind_of_order_is_decided_in_this_method": false}, "notes_on_the_results": {"notes": ["The parameters are for atoms at rest. Velocities are for the γ ray of 77.3 keV. The splitting has the sign of eQVzz, for the ground level's tabulated quadrupole moment Q of +547 mb (Stone, IAEA, INDC(NDS)-0833, 2021).", "At Au the isomer shift comes out as +7.26 mm/s.", "At Au the calculation gives a contact hyperfine field of +3.3 T, counted as positive along the crystal's net spin moment.", "By Löwdin's projections in the DFT code, Au's d orbitals hold 9.57 electrons, and dxy + dx²−y² − (dxz + dyz)/2 − dz² is 0.00, with z along the axis of Vzz. These counts move charge from anions to cations, so they compare only between sites with like neighbours, and to about 0.03 electron. A positive imbalance makes Vzz more positive, but uneven p orbitals, which aren't counted, often outweigh it.", "The isomer shift is against a source in Pt, from the density at the nucleus by a straight line that is fitted to the measured shifts of 12 sites. It misses those by nearly a fifth of their range, so the shift isn't given as a value.", "The remaining notes are on the crystal's structure and ground state.", "The magnetic order is undecided, since the lowest states are too close to rank with confidence."]}, "run_times": {"this_property": ["r²SCAN single point with electric field gradients (18 atoms, 384 k-points, spin-polarised): 4.9 min on 16 vCPUs (Intel Xeon).", "r²SCAN single point with electric field gradients on a coarser k-mesh as a check (18 atoms, 210 k-points, spin-polarised): 2.6 min on 16 vCPUs (Intel Xeon).", "r²SCAN single point (18 atoms, 216 k-points, spin-polarised): 99 s on 16 vCPUs (AMD EPYC).", "Together these used 2.4 vCPU-hours."]}}